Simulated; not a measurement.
{"material": "RuAl(110) on CoSi₂(111) (fluorite structure)", "family": "metal films on ceramics with which they would react", "design": {"metal": "RuAl(110)", "substrate": "CoSi2(111)"}, "interface": "RuAl(110) on CoSi₂(111) (fluorite structure)", "metal_structure": "caesium chloride", "model": "A clean film on a clean face, at 0 K. It is strained to a common cell with at least six of its atoms to a layer, and never to a smaller one or a multiple of that, even where the two lattices match, so it usually meets the face at many different sites. The work of adhesion is the work to part them, or twice the metal's surface energy if that is less. The contact angle follows from it by the Young–Dupré equation.", "method": "r²SCAN+rVV10 with PAW at 450 eV, in the DFT code. The learned potential PET-MAD searched for the face's reconstruction and the film's placing, and DFT relaxed the lowest that it found, with the ceramic's lower half held and the film's outer layers rigid. There is no dipole correction. Each material's crystal and surface energy, and an insulator's band edges, were calculated once beforehand, and aren't among this design's timed runs.", "check_against_measurements": {"summary": "This method failed its check. On 45 pairs that would react, changes in the work of adhesion were 1.3 J/m² from those of liquid drops, mostly read at second hand, where 0.45 was allowed and predicting none gives 0.94. Under half of the large changes had the right sign. The drops' works were divided by 0.78, for temperature. A real drop lies on the products of its reaction, while this film lies on the unreacted crystal. The angle was not scored, and the height and any barrier are unchecked.", "properties": {}}, "warnings": ["The film is perfectly ordered, and none of its elements is let gather at a face. Its contact angle is only formal."], "work_of_adhesion_J_per_m2": 3.82, "work_to_part_J_per_m2": 3.82, "work_to_part_before_sides_relax_J_per_m2": 4.33, "work_to_part_by_PET_MAD_J_per_m2": 3.18, "given_back_as_sides_relax_J_per_m2": {"film": 0.32, "ceramic": 0.19}, "contact_angle_degrees": 66, "metal_surface_energy_J_per_m2": 2.7, "ceramic_surface_energy_mean_of_both_faces_J_per_m2": 1.98, "first_layer_above_highest_ceramic_atom_angstrom": 1.94, "first_layer_to_nearest_ceramic_atom": {"Al–Si": {"least_angstrom": 2.42, "mean_angstrom": 2.62, "film_atoms": 8, "film_atoms_near_the_least": 7, "near_means_within_angstrom": 0.35}, "Al–Co": {"least_angstrom": 2.7, "mean_angstrom": 3.01, "film_atoms": 8, "film_atoms_near_the_least": 4, "near_means_within_angstrom": 0.35}, "Ru–Si": {"least_angstrom": 2.24, "mean_angstrom": 2.4, "film_atoms": 8, "film_atoms_near_the_least": 8, "near_means_within_angstrom": 0.35}, "Ru–Co": {"least_angstrom": 2.68, "mean_angstrom": 2.86, "film_atoms": 8, "film_atoms_near_the_least": 7, "near_means_within_angstrom": 0.35}}, "in_the_top_angstrom_of_a_cell_of_the_bare_face": "1 Si and 1 Co", "area_angstrom2": 97.6, "film_principal_strains": [0.0138, -0.04], "angle_as_laid_between_film_shortest_in_plane_bond_and_face_shortest_repeat_degrees": 8.9, "k_mesh": [3, 3, 1], "crystals": ["CoSi₂ is indexed in Fm-3m, with a = 5.308 Å, as DFT relaxed it. It started from the Crystallography Open Database's entry 1008148, which PET-MAD relaxed first.", "RuAl is indexed in Pm-3m, with a = 2.977 Å, as DFT relaxed it. It started from the Crystallography Open Database's entry 1527371, which PET-MAD relaxed first."], "structure_relaxed_by_PET_MAD": {"cell_angstrom": [[7.506, 6.501, 0.0], [-7.506, 6.501, 0.0], [0.0, 0.0, 26.853]], "elements": ["Si", "Si", "Si", "Si", "Si", "Si", "Si", "Si", "Co", "Co", "Co", "Co", "Co", "Co", "Co", "Co", "Si", "Si", "Si", "Si", "Si", "Si", "Si", "Si", "Si", "Si", "Si", "Si", "Si", "Si", "Si", "Si", "Co", "Co", "Co", "Co", "Co", "Co", "Co", "Co", "Si", "Si", "Si", "Si", "Si", "Si", "Si", "Si", "Si", "Si", "Si", "Si", "Si", "Si", "Si", "Si", "Co", "Co", "Co", "Co", "Co", "Co", "Co", "Co", "Si", "Si", "Si", "Si", "Si", "Si", "Si", "Si", "Al", "Al", "Al", "Al", "Al", "Al", "Al", "Al", "Ru", "Ru", "Ru", "Ru", "Ru", "Ru", "Ru", "Ru", "Al", "Al", "Al", "Al", "Al", "Al", "Al", "Al", "Ru", "Ru", "Ru", "Ru", "Ru", "Ru", "Ru", "Ru", "Al", "Al", "Al", "Al", "Al", "Al", "Al", "Al", "Ru", "Ru", "Ru", "Ru", "Ru", "Ru", "Ru", "Ru", "Al", "Al", "Al", "Al", "Al", "Al", "Al", "Al", "Ru", "Ru", "Ru", "Ru", "Ru", "Ru", "Ru", "Ru"], "positions_angstrom": [[0.005, 8.673, 5.5], [-5.625, 5.423, 5.5], [1.881, 5.423, 5.5], [3.758, 8.673, 5.5], [-1.872, 5.423, 5.5], [-3.748, 8.673, 5.5], [5.635, 5.423, 5.5], [0.005, 2.173, 5.5], [-1.869, 7.591, 6.154], [0.007, 10.841, 6.154], [0.007, 4.341, 6.154], [1.884, 7.591, 6.154], [-3.746, 4.341, 6.154], [-5.623, 7.591, 6.154], [3.76, 4.341, 6.154], [5.637, 7.591, 6.154], [-3.745, 6.508, 6.939], [-1.869, 9.758, 6.939], [-1.869, 3.257, 6.939], [0.008, 6.508, 6.939], [1.884, 9.758, 6.939], [0.008, 0.007, 6.939], [1.884, 3.257, 6.939], [3.761, 6.508, 6.939], [-1.876, 7.584, 8.44], [0.0, 10.834, 8.44], [0.0, 4.334, 8.44], [1.877, 7.584, 8.44], [-3.753, 4.334, 8.44], [-5.63, 7.584, 8.44], [3.753, 4.334, 8.44], [5.63, 7.584, 8.44], [-3.753, 6.501, 9.237], [-1.877, 9.751, 9.237], [-1.877, 3.25, 9.237], [-0.0, 6.501, 9.237], [1.877, 9.751, 9.237], [0.0, 0.0, 9.237], [1.877, 3.25, 9.237], [3.753, 6.501, 9.237], [0.002, 8.674, 9.892], [-5.636, 5.412, 10.009], [1.888, 5.427, 10.048], [3.769, 8.659, 10.03], [-1.884, 5.432, 10.051], [-3.747, 8.649, 10.0], [5.616, 5.419, 10.031], [0.005, 2.177, 10.014], [-3.806, 6.432, 11.507], [-1.886, 9.739, 11.473], [-1.871, 3.288, 11.517], [0.022, 6.51, 11.511], [1.924, 9.752, 11.466], [-0.009, 13.015, 11.511], [1.915, 3.25, 11.512], [3.745, 6.52, 11.516], [0.048, 8.698, 12.091], [-5.717, 5.364, 12.338], [1.94, 5.487, 12.49], [3.883, 8.619, 12.381], [-1.986, 5.454, 12.489], [-3.705, 8.547, 12.314], [5.546, 5.403, 12.386], [0.05, 2.302, 12.378], [-1.648, 7.697, 13.0], [-0.12, 10.753, 12.968], [-0.037, 4.464, 12.888], [1.837, 7.798, 13.027], [-3.882, 4.226, 12.959], [-5.623, 7.548, 12.932], [3.726, 4.16, 12.862], [5.823, 7.518, 13.01], [-2.841, 13.876, 15.164], [3.871, 11.494, 15.235], [1.082, 10.697, 15.152], [0.067, 14.677, 14.994], [-0.89, 18.785, 15.018], [2.919, 15.523, 15.02], [-5.622, 13.028, 15.112], [-1.846, 9.845, 15.09], [-3.718, 11.466, 14.94], [-4.576, 15.573, 14.874], [0.089, 8.328, 14.781], [-0.921, 12.236, 14.831], [-1.859, 16.24, 14.241], [1.959, 13.076, 15.015], [0.978, 17.117, 14.893], [4.739, 13.869, 14.924], [-2.267, 11.88, 17.097], [-3.212, 15.924, 17.095], [-6.046, 15.118, 17.072], [0.52, 12.676, 17.103], [-0.396, 16.731, 17.069], [3.348, 13.502, 17.154], [2.395, 17.548, 17.123], [6.167, 14.326, 17.063], [-4.182, 13.501, 17.166], [2.425, 11.036, 17.187], [-0.402, 10.246, 17.139], [-1.341, 14.322, 17.093], [-2.247, 18.365, 17.149], [1.457, 15.113, 17.103], [0.509, 19.184, 17.112], [4.28, 15.938, 17.128], [-2.752, 13.898, 19.248], [3.816, 11.46, 19.248], [1.001, 10.648, 19.248], [0.062, 14.711, 19.248], [-0.876, 18.774, 19.248], [2.877, 15.523, 19.248], [-5.567, 13.086, 19.248], [-1.814, 9.835, 19.248], [-3.691, 11.46, 19.248], [-4.629, 15.523, 19.248], [0.062, 8.21, 19.248], [-0.876, 12.273, 19.248], [-1.814, 16.336, 19.248], [1.939, 13.086, 19.248], [1.001, 17.148, 19.248], [4.754, 13.898, 19.248], [-2.283, 11.867, 21.353], [-3.222, 15.93, 21.353], [-6.036, 15.117, 21.353], [0.532, 12.679, 21.353], [-0.407, 16.742, 21.353], [3.346, 13.492, 21.353], [2.408, 17.555, 21.353], [6.161, 14.304, 21.353], [-4.16, 13.492, 21.353], [2.408, 11.054, 21.353], [-0.407, 10.241, 21.353], [-1.345, 14.304, 21.353], [-2.283, 18.367, 21.353], [1.47, 15.117, 21.353], [0.532, 19.18, 21.353], [4.285, 15.93, 21.353]]}, "structure_relaxed_by_DFT": {"cell_angstrom": [[7.506, 6.501, 0.0], [-7.506, 6.501, 0.0], [0.0, 0.0, 26.853]], "elements": ["Si", "Si", "Si", "Si", "Si", "Si", "Si", "Si", "Co", "Co", "Co", "Co", "Co", "Co", "Co", "Co", "Si", "Si", "Si", "Si", "Si", "Si", "Si", "Si", "Si", "Si", "Si", "Si", "Si", "Si", "Si", "Si", "Co", "Co", "Co", "Co", "Co", "Co", "Co", "Co", "Si", "Si", "Si", "Si", "Si", "Si", "Si", "Si", "Si", "Si", "Si", "Si", "Si", "Si", "Si", "Si", "Co", "Co", "Co", "Co", "Co", "Co", "Co", "Co", "Si", "Si", "Si", "Si", "Si", "Si", "Si", "Si", "Al", "Al", "Al", "Al", "Al", "Al", "Al", "Al", "Ru", "Ru", "Ru", "Ru", "Ru", "Ru", "Ru", "Ru", "Al", "Al", "Al", "Al", "Al", "Al", "Al", "Al", "Ru", "Ru", "Ru", "Ru", "Ru", "Ru", "Ru", "Ru", "Al", "Al", "Al", "Al", "Al", "Al", "Al", "Al", "Ru", "Ru", "Ru", "Ru", "Ru", "Ru", "Ru", "Ru", "Al", "Al", "Al", "Al", "Al", "Al", "Al", "Al", "Ru", "Ru", "Ru", "Ru", "Ru", "Ru", "Ru", "Ru"], "positions_angstrom": [[0.005, 8.673, 5.5], [-5.625, 5.423, 5.5], [1.881, 5.423, 5.5], [3.758, 8.673, 5.5], [-1.872, 5.423, 5.5], [-3.748, 8.673, 5.5], [5.635, 5.423, 5.5], [0.005, 2.173, 5.5], [-1.869, 7.591, 6.154], [0.007, 10.841, 6.154], [0.007, 4.341, 6.154], [1.884, 7.591, 6.154], [-3.746, 4.341, 6.154], [-5.623, 7.591, 6.154], [3.76, 4.341, 6.154], [5.637, 7.591, 6.154], [-3.745, 6.508, 6.939], [-1.869, 9.758, 6.939], [-1.869, 3.257, 6.939], [0.008, 6.508, 6.939], [1.884, 9.758, 6.939], [0.008, 0.007, 6.939], [1.884, 3.257, 6.939], [3.761, 6.508, 6.939], [-1.876, 7.584, 8.44], [0.0, 10.834, 8.44], [0.0, 4.334, 8.44], [1.877, 7.584, 8.44], [-3.753, 4.334, 8.44], [-5.63, 7.584, 8.44], [3.753, 4.334, 8.44], [5.63, 7.584, 8.44], [-3.753, 6.501, 9.237], [-1.877, 9.751, 9.237], [-1.877, 3.25, 9.237], [0.0, 6.501, 9.237], [1.877, 9.751, 9.237], [0.0, 0.0, 9.237], [1.877, 3.25, 9.237], [3.753, 6.501, 9.237], [0.002, 8.675, 9.905], [-5.638, 5.414, 9.995], [1.888, 5.426, 10.065], [3.769, 8.657, 10.041], [-1.883, 5.433, 10.059], [-3.748, 8.65, 9.997], [5.614, 5.42, 10.049], [0.003, 2.173, 10.011], [-3.787, 6.438, 11.484], [-1.89, 9.756, 11.48], [-1.878, 3.301, 11.506], [0.026, 6.528, 11.515], [1.938, 9.746, 11.458], [-0.019, 13.018, 11.499], [1.899, 3.246, 11.505], [3.733, 6.533, 11.482], [0.044, 8.742, 12.128], [-5.695, 5.378, 12.294], [1.939, 5.508, 12.522], [3.897, 8.631, 12.417], [-1.976, 5.44, 12.521], [-3.714, 8.538, 12.312], [5.511, 5.423, 12.425], [0.017, 2.297, 12.368], [-1.645, 7.692, 12.988], [-0.104, 10.838, 12.952], [-0.03, 4.442, 12.905], [1.84, 7.796, 13.03], [-3.874, 4.242, 12.949], [-5.646, 7.549, 12.921], [3.7, 4.145, 12.853], [5.816, 7.542, 13.012], [-2.84, 13.846, 15.171], [3.866, 11.486, 15.239], [1.072, 10.662, 15.17], [0.076, 14.66, 14.992], [-0.878, 18.801, 15.031], [2.91, 15.512, 15.013], [-5.617, 13.022, 15.128], [-1.85, 9.823, 15.082], [-3.726, 11.454, 14.938], [-4.572, 15.558, 14.882], [0.092, 8.291, 14.811], [-0.923, 12.201, 14.861], [-1.846, 16.23, 14.352], [1.953, 13.051, 15.012], [0.98, 17.13, 14.932], [4.725, 13.86, 14.907], [-2.275, 11.868, 17.108], [-3.205, 15.915, 17.096], [-6.048, 15.11, 17.084], [0.516, 12.658, 17.105], [-0.394, 16.721, 17.084], [3.352, 13.494, 17.15], [2.398, 17.542, 17.135], [6.163, 14.313, 17.064], [-4.181, 13.497, 17.158], [2.428, 11.026, 17.183], [-0.408, 10.232, 17.138], [-1.332, 14.313, 17.083], [-2.244, 18.36, 17.139], [1.461, 15.1, 17.083], [0.509, 19.176, 17.122], [4.28, 15.926, 17.121], [-2.751, 13.892, 19.234], [3.817, 11.454, 19.234], [1.002, 10.642, 19.234], [0.064, 14.705, 19.234], [-0.874, 18.768, 19.234], [2.879, 15.517, 19.234], [-5.566, 13.08, 19.234], [-1.813, 9.829, 19.234], [-3.689, 11.454, 19.234], [-4.628, 15.517, 19.234], [0.064, 8.204, 19.234], [-0.875, 12.267, 19.234], [-1.813, 16.33, 19.234], [1.94, 13.08, 19.234], [1.002, 17.142, 19.234], [4.755, 13.892, 19.234], [-2.282, 11.861, 21.339], [-3.22, 15.924, 21.339], [-6.035, 15.111, 21.339], [0.533, 12.673, 21.339], [-0.405, 16.736, 21.339], [3.348, 13.486, 21.339], [2.41, 17.549, 21.339], [6.163, 14.298, 21.339], [-4.159, 13.486, 21.339], [2.409, 11.048, 21.339], [-0.405, 10.235, 21.339], [-1.344, 14.298, 21.339], [-2.282, 18.361, 21.339], [1.471, 15.111, 21.339], [0.533, 19.174, 21.339], [4.286, 15.924, 21.339]]}, "notes_on_the_results": {"warnings": ["By PET-MAD's energies of known phases, these two would react, by 0.10 eV an atom. This is their contact before any new phase has grown."]}, "run_times": ["search of a film's placings with PET-MAD (136 atoms): 85 s on 16 vCPUs (Intel Xeon).", "r²SCAN+rVV10 relaxation of a slab, 5 runs (64 to 136 atoms): 57 to 784 s each on 16 vCPUs (AMD EPYC, Intel Xeon)."]}